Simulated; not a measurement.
{"formula": "Zr2VPd", "space_group": "P4/mmm", "property": "plasma frequency and Fermi velocity", "method": {"name": "r²SCAN", "program": "The DFT code and BoltzTraP2 26.3.1", "known_error": "In our tests on 28 metals, its plasma frequencies missed the measured ones by 13% in the median and were mostly too high, most of all in the magnets Fe and FeSn, at 1.7 and 2.6 times the measured."}, "notes": ["BoltzTraP2 interpolated the bands from 900 irreducible k-points. The sums over the Fermi surface are at 300 K, without spin–orbit coupling. The plasma frequency is Drude's, unscreened. All electrons are taken to have one mean free path λ, which isn't calculated. Correlations that make electrons heavier are left out.", "These are the figures of the magnetic order that is given, and can change much with that order.", "The remaining notes are on the crystal's structure and ground state.", "r²SCAN can give a metal moments that are too large, or that the real one lacks, and can choose the wrong order."], "structure": {"cell": {"a": 3.347, "c": 6.627}, "sites": [["Zr", "2g", 0, 0, 0.2463], ["V", "1c", 0.5, 0.5, 0], ["Pd", "1d", 0.5, 0.5, 0.5]], "relaxed_in": "r²SCAN", "starting_structure": "a calculated one from the Alexandria database"}, "values": {"plasma_frequency_eV": 3.03, "rms_fermi_velocity_1e5_m_per_s": 2.88, "resistivity_times_mean_free_path_1e-16_ohm_m2": 16.3, "lowest_plasma_frequency_eV": 2.6, "highest_plasma_frequency_eV": 3.23, "resistivity_times_mean_free_path_along_best_axis_1e-16_ohm_m2": 14.3, "resistivity_times_mean_free_path_along_worst_axis_1e-16_ohm_m2": 22.9}, "ground_state": {"method": "r²SCAN", "program": "dft", "energy_above_hull_meV_per_atom": 17, "magnetic_order": "antiferromagnetic"}, "notes_on_the_results": {"notes": ["The plasma frequency is 3.23 eV in the ab plane and 2.60 along c, with a root mean square of 3.03. On their own k-mesh, these sums have 0.79 states per eV and atom at the Fermi level.", "The resistivity times λ is 14.3 × 10⁻¹⁶ Ω m² in the ab plane and 22.9 along c, with a harmonic mean of 16.3."]}, "run_times": {"this_property": ["r²SCAN single point with band energies, 8 runs (8 atoms, 1,452 k-points, spin-polarised): from 13 s (bands at 63 k-points) to 54 s (bands at 450 k-points) on 16 vCPUs, summing to 4.1 min.", "BoltzTraP2, band interpolation and Boltzmann transport, 4 runs (8 atoms): from 4 s (14 bands, 63 irreducible k-points) to 10 s (14 bands, 900 irreducible k-points) on 4 vCPUs (AMD EPYC), summing to 23 s.", "Together these used 67 vCPU-minutes."]}}